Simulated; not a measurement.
{"formula": "Ca2YFe4SbO12", "space_group": "P-1", "property": "Bader charges", "method": {"name": "r²SCAN+U (U = 2.5 eV on Fe), with Bader's analysis of the density", "program": "our DFT code", "known_error": "In our tests on over 100 crystals, our DFT code's and VASP's mean charges of an element differed by 0.01 e in the median, and by about 0.3 e at most, in perchlorates, where our DFT code's match a calculation with all the electrons."}, "notes": ["Sites are numbered by element in the order of the structure's list, and are given only where an element's atoms differ by 0.05 e or more.", "A Bader charge is not an oxidation state: in a salt it's usually smaller, and in an alloy it also counts how the atoms share the space.", "Our own script averages the atoms' charges, and gives any maximum of the density on a bond between two like atoms of a non-metal or metalloid to those atoms.", "The values leave out spin–orbit coupling.", "The remaining notes are on the crystal's structure and ground state.", "In our tests on oxides, the gap in r²SCAN with a U missed measured ones by 0.5 eV on average, and was about as often too wide as too narrow.", "r²SCAN+U can choose the wrong magnetic order, or give one to a crystal that really has none."], "values": {"mean_charges_e": {"Ca": 1.62, "Y": 2.28, "Fe": 1.84, "Sb": 3.08, "O": -1.33}, "charges_of_unlike_sites_e": {"Fe1": 1.94, "Fe2": 1.94, "Fe3": 1.95, "Fe4": 1.94, "Fe5": 1.8, "Fe6": 1.8, "Fe7": 1.79, "Fe8": 1.82, "Fe9": 1.8, "Fe10": 1.8, "O1": -1.34, "O2": -1.31, "O3": -1.35, "O4": -1.3, "O5": -1.33, "O6": -1.33, "O7": -1.33, "O8": -1.34, "O9": -1.35, "O10": -1.31, "O11": -1.33, "O12": -1.33, "O13": -1.31, "O14": -1.35, "O15": -1.32, "O16": -1.34, "O17": -1.33, "O18": -1.34, "O19": -1.31, "O20": -1.34, "O21": -1.31, "O22": -1.34, "O23": -1.31, "O24": -1.34}, "mean_basin_volumes_Å3": {"Ca": 11.5, "Y": 12.3, "Fe": 9.1, "Sb": 8.9, "O": 13.7}}, "structure": {"cell": {"a": 10.826, "b": 10.843, "c": 10.843, "alpha": 109.56, "beta": 109.29, "gamma": 109.37}, "sites": [["Ca", "2i", 0.125, 0.379, 0.7593], ["Ca", "2i", 0.25, 0.1224, 0.8792], ["Ca", "2i", 0.2499, 0.6206, 0.3693], ["Ca", "2i", 0.3812, 0.2614, 0.6268], ["Y", "2i", 0.1235, 0.7539, 0.8836], ["Y", "2i", 0.3703, 0.1313, 0.2456], ["Fe", "1a", 0, 0, 0], ["Fe", "1c", 0, 0.5, 0], ["Fe", "1d", 0.5, 0, 0], ["Fe", "1h", 0.5, 0.5, 0.5], ["Fe", "2i", 0.1238, 0.8683, 0.2454], ["Fe", "2i", 0.1264, 0.2445, 0.3712], ["Fe", "2i", 0.2499, 0.373, 0.1301], ["Fe", "2i", 0.2499, 0.8735, 0.6301], ["Fe", "2i", 0.3742, 0.7518, 0.1247], ["Fe", "2i", 0.3759, 0.6278, 0.7511], ["Sb", "1b", 0, 0, 0.5], ["Sb", "1e", 0.5, 0.5, 0], ["Sb", "1f", 0.5, 0, 0.5], ["Sb", "1g", 0, 0.5, 0.5], ["O", "2i", 0.022, 0.1164, 0.6992], ["O", "2i", 0.024, 0.8989, 0.8245], ["O", "2i", 0.0763, 0.3996, 0.3788], ["O", "2i", 0.083, 0.6766, 0.2012], ["O", "2i", 0.0892, 0.4078, 0.1181], ["O", "2i", 0.0974, 0.6744, 0.4778], ["O", "2i", 0.1184, 0.1988, 0.5235], ["O", "2i", 0.1253, 0.9195, 0.0976], ["O", "2i", 0.1732, 0.5816, 0.7011], ["O", "2i", 0.1795, 0.6023, 0.977], ["O", "2i", 0.198, 0.02, 0.6165], ["O", "2i", 0.2061, 0.176, 0.0856], ["O", "2i", 0.2941, 0.9123, 0.8223], ["O", "2i", 0.3023, 0.3827, 0.9794], ["O", "2i", 0.3207, 0.2909, 0.4113], ["O", "2i", 0.3257, 0.0226, 0.399], ["O", "2i", 0.3753, 0.9054, 0.083], ["O", "2i", 0.3799, 0.4777, 0.8024], ["O", "2i", 0.4044, 0.5223, 0.3224], ["O", "2i", 0.4065, 0.8831, 0.5836], ["O", "2i", 0.4206, 0.6244, 0.6006], ["O", "2i", 0.4225, 0.8026, 0.3267], ["O", "2i", 0.4762, 0.1766, 0.0996], ["O", "2i", 0.4768, 0.3007, 0.8813]], "relaxed_in": "r²SCAN+U (U = 2.5 eV on Fe)", "starting_structure": "a calculated one from the Materials Project"}, "ground_state": {"method": "r²SCAN+U", "program": "our DFT code", "energy_above_hull_meV_per_atom": 0, "magnetic_order": "ferrimagnetic"}, "run_times": {"this_property": ["Our DFT code, r²SCAN+U single point with Bader charges (80 atoms, 48 k-points, spin-polarised): 7.1 min on 32 vCPUs (Intel Xeon)."]}}